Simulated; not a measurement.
{"formula": "HoCrO3", "space_group": "Pnma", "property": "orbital make-up of the electronic states", "method": {"name": "r²SCAN+U (U = 1 eV on Cr), with Löwdin's projections of the states", "program": "our DFT code", "known_error": "In our tests on eleven compounds of Cr to Ni, VASP's U, which acts on other orbitals than our DFT code's, gave the d states 1 to 9 points more of the valence edge, in one made the lowest empty state another band's, and moved the d states' centre up by up to 0.4 eV and the anion's p down by up to 0.6 in the five where those were compared, while another choice of orbitals often changes a share by 10 to 60% of itself."}, "notes": ["Our DFT code projects the states on free atoms' orbitals, made orthogonal by Löwdin's method, and our own script averages over energy, so counts and shares are approximate.", "A shell's centre is the mean energy of the middle 80% of its filled states, over all its element's atoms, and its marks are the means around their 10% and 90% points. Its count includes its share of the bonds, so a formally empty shell has one too.", "What a shell has below the lowest energy that is counted, as in the 2s bands of N, O and F, is left out, so its count can be short.", "Energies are from the valence-band top, and states are counted down to −12 eV. A shell may have gaps between its marks, so its centre is a mean and needn't be a level. Weight in a distant band can pull a mark far out, and the centre too.", "The U lowers the filled states of the shell that it acts on and raises the empty ones, so these figures depend on its size.", "The shares of the highest filled and the lowest empty state are means over any states that are degenerate with them. Those within 0.3 eV can differ, since a flatter band nearby can outweigh that state.", "The rest of the states lies in shells that aren't named, such as most elements' outer s, or in no orbital, as between the atoms. Most metals' empty p shells aren't projected on, so their neighbours' counts and shares take in part of that weight.", "The d shell of Ho is wide enough to take in part of the neighbours' states, so its weight in the filled states can be too high.", "The remaining notes are on the crystal's structure and ground state.", "Ho is calculated as trivalent, with its 4f electrons held in the core, so their moment and levels are left out. Its PAW file is pslibrary's, regenerated with an added f projector that was set by agreement with VASP.", "In our tests on oxides, the gap in r²SCAN with a U missed measured ones by 0.5 eV on average, and was about as often too wide as too narrow.", "r²SCAN+U can choose the wrong magnetic order, or give one to a crystal that really has none."], "caution": "The crystal's structure or ground state is in some doubt; see the notes after the results.", "values": {"filled_shells": {"Ho 5d": {"electrons_per_atom": 1.2, "centre_eV": -3.85, "lower_mark_eV": -5.5, "upper_mark_eV": -1.7}, "Cr 3d": {"electrons_per_atom": 4.1, "centre_eV": -2.29, "lower_mark_eV": -5.1, "upper_mark_eV": -0.2}, "O 2p": {"electrons_per_atom": 5.0, "centre_eV": -3.31, "lower_mark_eV": -5.2, "upper_mark_eV": -1.4}}, "shares_within_0.3_eV_of_the_valence_band_top_percent": {"Cr 3d": 57, "O 2p": 38, "Ho 5d": 2, "the rest": 3}, "shares_within_0.3_eV_of_the_conduction_band_bottom_percent": {"Cr 3d": 81, "O 2p": 8, "Ho 5d": 3, "the rest": 9}, "shares_of_the_highest_filled_state_percent": {"Cr 3d": 55, "O 2p": 41, "Ho 5d": 2, "the rest": 2}, "shares_of_the_lowest_empty_state_percent": {"Cr 3d": 82, "Ho 5d": 5, "O 2p": 5, "the rest": 8}}, "structure": {"cell": {"a": 5.524, "b": 7.515, "c": 5.211}, "sites": [["Ho", "4c", 0.0696, 0.25, 0.4807], ["Cr", "4a", 0, 0, 0], ["O", "4c", 0.462, 0.25, 0.6103], ["O", "8d", 0.1972, 0.556, 0.692]], "relaxed_in": "r²SCAN+U (U = 1 eV on Cr)", "starting_structure": "a calculated one from the Materials Project"}, "ground_state": {"method": "r²SCAN+U", "program": "our DFT code", "energy_above_hull_meV_per_atom": 0, "magnetic_order_without_4f_moments": "antiferromagnetic"}, "notes_on_the_results": {"notes": ["The remaining notes are on the crystal's structure and ground state.", "Learned potentials relaxed some other structures of this formula and put them higher, and DFT didn't calculate them, so one may still be lower."]}, "run_times": {"this_property": ["Our DFT code, r²SCAN+U single point with density of states (20 atoms, 100 k-points, 880-point k-mesh for the density of states, spin-polarised): 80 s on 16 vCPUs (AMD EPYC)."]}}